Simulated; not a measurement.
{"formula": "Na2SnGeBr6", "space_group": "R3", "property": "relaxed structure and formation energy", "method": {"name": "r²SCAN+rVV10", "program": "dft"}, "notes": ["The values with spin–orbit coupling rest on a further run, with no atom moved. All the others leave it out.", "The hull is built from a list of measured and predicted phases of these elements, in the same method. Most of those were relaxed by a learned potential and then loosely by DFT, which in a few left the potential's cell as it was.", "A label such as Na1 counts that element's sites, in the structure's order.", "Our list of phases has no other structure of this formula, so none was compared.", "The gap of a halide in r²SCAN+rVV10 is typically 25 to 35% too narrow, by our tests.", "With spin–orbit coupling a gap in r²SCAN+rVV10 is usually too narrow, so it needn't be nearer the real one than the gap without."], "values": {"formation_energy_eV_per_atom": -1.109, "energy_above_hull_meV_per_atom": 30, "cohesive_energy_eV_per_atom": 2.98, "band_gap_eV": 2.71, "gap_is_direct": false, "least_direct_gap_eV": 2.73, "density_g_per_cm3": 3.72, "volume_Å3_per_atom": 31.97, "magnetic_order": "none", "formation_energy_with_spin_orbit_eV_per_atom": -1.103, "band_gap_with_spin_orbit_eV": 2.58, "least_direct_gap_with_spin_orbit_eV": 2.58, "dimensions_of_bonding": 3, "is_polar": true, "nearest_neighbours_Å": {"Ge–Br": 2.59, "Sn–Br": 2.78, "Na–Br": 2.87}, "neighbours": {"Na1": "6 Br (3 at 2.89 and 3 at 2.97 Å) [NaBr₆ octahedron, angles 81 to 98°]", "Na2": "6 Br (3 at 2.87 and 3 at 3.03 Å) [NaBr₆ octahedron, angles 75 to 104°]", "Sn": "6 Br (3 at 2.78 and 3 at 3.27 Å)", "Ge": "6 Br (3 at 2.59 and 3 at 3.21 Å) [GeBr₃ trigonal pyramid]", "Br1": "1 Sn at 2.78 Å, 2 Na at 2.87 and 2.97 Å and 1 Ge at 3.21 Å", "Br2": "1 Ge at 2.59 Å, 2 Na at 2.89 and 3.03 Å and 1 Sn at 3.27 Å"}, "shortest_distances_of_other_pairs_Å": {"Na–Ge": 3.64, "Na–Sn": 3.64}, "lowest_mixture_of_other_formulas": [{"formula": "NaBr", "space_group": "Fm-3m", "share_of_atoms": 0.4, "formation_energy_eV_per_atom": -1.8, "structure_is_from": "the Materials Project"}, {"formula": "GeBr2", "space_group": "P2_1/c", "share_of_atoms": 0.3, "formation_energy_eV_per_atom": -0.563, "structure_is_from": "the Materials Project"}, {"formula": "SnBr2", "space_group": "Pnma", "share_of_atoms": 0.3, "formation_energy_eV_per_atom": -0.832, "structure_is_from": "the Materials Project"}], "energy_above_that_mixture_meV_per_atom": 30}, "structure": {"cell": {"a": 7.408, "c": 20.181}, "sites": [["Na", "3a", 0, 0, 0], ["Na", "3a", 0, 0, 0.4902], ["Sn", "3a", 0, 0, 0.1803], ["Ge", "3a", 0, 0, 0.6704], ["Br", "9b", -0.0019, 0.2995, 0.0977], ["Br", "9b", 0.0263, 0.7265, 0.5972]], "relaxed_in": "r²SCAN+rVV10", "before_relaxation": {"source": "a calculated one from the Alexandria database", "space_group": "R3", "cell": {"a": 7.578, "c": 20.757}, "sites": [["Na", "3a", 0, 0, 0], ["Na", "3a", 0, 0, 0.4927], ["Sn", "3a", 0, 0, 0.1797], ["Ge", "3a", 0, 0, 0.6725], ["Br", "9b", 0.0003, 0.2976, 0.0997], ["Br", "9b", 0.0144, 0.7227, 0.6016]]}}, "notes_on_the_results": {"notes": ["DFT reaches this structure both by itself and after a learned potential has taken the relaxation's first steps. No distortion of lower symmetry was looked for, except any that an order of spins or orbitals brings, so the crystal may be unstable against one.", "Through its 6 Br, Na1 shares a face with 1 Sn, edges with 3 Ge, and corners with 6 Na (Na–Br–Na 131 to 140°) and 3 Sn. Through its 6 Br, Na2 shares a face with 1 Ge, edges with 3 Sn, and corners with 6 Na (Na–Br–Na 131 to 140°) and 3 Ge. Through its 6 Br, Sn shares a face with 1 Na, edges with 3 Na, and corners with 3 Na and 6 Ge. Through its 6 Br, Ge shares a face with 1 Na, edges with 3 Na, and corners with 3 Na and 6 Sn.", "The formation energy is relative to bcc Na, grey Sn, diamond Ge and solid Br₂.", "No moments survive from a start with parallel spins.", "The band gap is indirect, from Γ to a point near k = (0.2, −0.19, 0.28). At their nearest, the two edges' k-points lie 0.21 Å⁻¹ apart. The least direct gap lies at Γ. Here k is in the reciprocal axes of the conventional cell."], "on_the_method": {"known_error": "On compounds with a large volume per atom in our tests, it missed measured formation enthalpies by 0.06 eV per atom and volumes by 1.7% on average. Its competing phases and elements may have used any of our builds. Put on one zero, their energies agreed within 0.13 meV per atom in nine of ten, but about one magnetic run in fifty ended in another state."}}, "run_times": {"relaxation_and_ground_state": ["The learned potential PET-MAD, first guess at the structure, which DFT may not use (10 atoms): 9 s on 4 vCPUs (AMD EPYC).", "r²SCAN+rVV10 single point, 4 runs (10 atoms): from 9 s (25 k-points) to 18 s (5×5×5 k-mesh) on 4 vCPUs (Intel Xeon), summing to 59 s.", "r²SCAN+rVV10 relaxation, 2 runs (10 atoms): 17 s (25 k-points, 6 steps) and 21 s (3×3×3 k-mesh, 8 steps) on 4 vCPUs (Intel Xeon).", "r²SCAN+rVV10 single point with band energies (10 atoms, 3×3×3 k-mesh, bands at 51 k-points): 6 s on 16 vCPUs (Intel Xeon).", "r²SCAN+rVV10 single point with band energies, 5 runs (10 atoms, 3×3×3 k-mesh): from 5 s (bands at 15 k-points) to 27 s (bands at 40 k-points) on 4 vCPUs, summing to 68 s.", "r²SCAN+rVV10+SOC single point with band energies, 2 runs (10 atoms, 25 k-points): 12 s (with a search for the band edges over many further k-points) and 13 s (bands at 9 k-points) on 16 vCPUs (Intel Xeon).", "Together these used 20 vCPU-minutes."]}}